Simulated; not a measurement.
{"formula": "BaSr2TiO5", "space_group": "Immm", "property": "Bader charges", "method": {"name": "r²SCAN, with Bader's analysis of the density", "program": "our DFT code", "known_error": "In our tests on over 100 crystals, our DFT code's and VASP's mean charges of an element differed by 0.01 e in the median, and by about 0.3 e at most, in perchlorates, where our DFT code's match a calculation with all the electrons."}, "notes": ["Sites are numbered by element in the order of the structure's list, and are given only where an element's atoms differ by 0.05 e or more.", "A Bader charge is not an oxidation state: in a salt it's usually smaller, and in an alloy it also counts how the atoms share the space.", "Our own script averages the atoms' charges, and gives any maximum of the density on a bond between two like atoms of a non-metal or metalloid to those atoms.", "The remaining notes are on the crystal's structure and ground state.", "In a wide-gap oxide of Ti, V, Nb, Ta, Mo or W, the gap in r²SCAN is typically 0 to 15% below the measured edge of absorption, by our tests."], "structure": {"cell": {"a": 3.878, "b": 5.987, "c": 11.74}, "sites": [["Ba", "2a", 0, 0, 0], ["Sr", "4j", 0.5, 0, 0.2863], ["Ti", "2c", 0.5, 0.5, 0], ["O", "2d", 0.5, 0, 0.5], ["O", "8l", 0, 0.2309, 0.376]], "relaxed_in": "r²SCAN", "starting_structure": "a calculated one from the Alexandria database"}, "values": {"mean_charges_e": {"Ba": 1.56, "Sr": 1.55, "Ti": 2.3, "O": -1.39}, "charges_of_unlike_sites_e": {"O1": -1.32, "O2": -1.41}, "mean_basin_volumes_Å3": {"Ba": 24.0, "Sr": 16.7, "Ti": 6.8, "O": 14.4}}, "ground_state": {"method": "r²SCAN", "program": "our DFT code", "energy_above_hull_meV_per_atom": 29, "magnetic_order": "none"}, "run_times": {"this_property": ["Our DFT code, r²SCAN single point with Bader charges (9 atoms, 320 k-points): 12 s on 4 vCPUs (AMD EPYC)."]}}